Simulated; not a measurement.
{"title": "F₂ breaking its F–F bond, on bare α-Al₂O₃(0001)", "sort": "an etchant's dissociation", "process": "chemical etching, by neutral molecules or atoms in a vacuum, with no ions, light or solvent", "equation": "the surface + F₂(g) → F (on 1 Al) + F (on 1 O)", "notation": "A star marks an atom that is bound to the rest of the solid, a dot a dangling bond, and (g) one molecule or atom in the gas.", "surface": "bare α-Al₂O₃(0001).", "molecules": ["F₂, fluorine"], "series": [{"series": "A molecule breaks one of its bonds on a bare surface (the surface: bare α-Al₂O₃(0001))", "what_changes": "the etchant", "here": "F₂"}, {"series": "A molecule breaks one of its bonds on a bare surface (the etchant: F₂)", "what_changes": "the surface and its site", "here": "bare α-Al₂O₃(0001)"}], "method": {"slab": "The slab was cut from the bulk crystal, with 4 Al–O₃–Al layers, of which the lowest is held. Its back is bare and relaxed. For this record DFT relaxed all but the 35 held atoms of the slab's 140 (Al₅₆O₈₄), in a periodic cell of 12.58 by 12.58 Å at 120° (1.37 nm²) that is 22.5 Å high. The cell's sides and the held atoms' places were set beforehand, with our DFT code, another plane-wave PAW code.", "dft": "Plane-wave PAW DFT in VASP 6.6.1, with a cutoff of 500 eV, the Γ point alone, Gaussian smearing of 0.01 eV and a dipole correction. Each gas is one molecule in a box, at the same cutoff. The PAW datasets are VASP's Al, F_GW_new and O_GW_new, whose projectors are applied in real space on slabs. Structures were converged on r²SCAN+rVV10's own forces, to 0.03 eV/Å unless a doubt says otherwise, by our optimiser, in which a learned potential only chooses the next point. Each energy is then a single point from a fresh start, with its total moment held at a whole number. Where a closed shell on a slab had orbitals that polarise easily, or a narrow gap, a start with opposed moments was tried too, and a triplet if that won, if the gap was narrow or, in r²SCAN+rVV10, if one atom had filled and empty levels close together. A molecule with a small gap was tried at other total moments. Other methods began from r²SCAN+rVV10's moments, and on a slab kept an open shell's total. The lowest state is given, and that search can miss a lower one. The values in HSE06-D3(BJ), rev-vdW-DF2 and RPBE are such single points on r²SCAN+rVV10's structures, and not those methods' own minima or saddles. RPBE has no dispersion term, so can put a state that dispersion binds, as it does a large adsorbed molecule, far too high. Short launches in RPBE start each run, seed its spins, and print the charges of r²SCAN+rVV10's orbitals, which they then hold still. Their energies and forces, of which VASP can warn, aren't used. HSE06's exact exchange is on VASP's coarser grid (PRECFOCK = Fast), which by an estimate puts about 1% of such cases off by 0.02 to 0.05 eV, or over 10% of a small value.", "search": "Paths were searched with the potential PET-MAD (PET-MAD-S 1.6, learned from r²SCAN without spin), with D3(BJ) added. From 2 choices of reacting atoms it relaxed 80 poses with the bonds half made, tried to climb from 9 of them to saddles, and drove the bonds from 10 other starts, and found 10 paths, repeats included. One of the lowest paths was then tried in DFT. A lower path, or another reaction altogether, may exist. Any barrier between the gas and the path's start wasn't searched for in DFT. Beside those counts, a second search from 26 new starts, with another learned potential, offered DFT no further path. The lowest product was also sought by a second search, from new starts.", "zero_point_terms": "They are harmonic, from the vibrations of 8 atoms at and around the reacting bonds, with all the others held. DFT's are from central differences of 0.03 Å, which soften the turning of an X–H, so that a free H₂'s or HF's reads up to about 200i cm⁻¹. "}, "known_errors": ["This sort of step hasn't been checked against measurements. Where 17 saddles from the same search were set against experiments, mostly for small molecules on silicon and metals, r²SCAN+rVV10's energy from the gas was off by 0.38 eV on average (70% of their mean size), and too low in 16. These checks, and any counts of repeated searches, are from calculations in our DFT code, another code. The quickest 26 of 28 steps that were searched afresh in both codes had the same sort of outcome, though in one a search found only a part of the path. Their r²SCAN+rVV10 barriers and other energies differed by a mean 0.018 eV (under 2%), and by at most 0.05 eV but for two reaction energies (0.13 and 0.28 eV), whose searches probably found different products. The other 2 weren't compared.", "In a random 44 steps with a whole barrier, a harder search from another seed moved that by a mean 0.04 eV (3%), and lowered no highest saddle by over 0.05 eV, but in two it found only a barrier 0.3 or 0.5 eV (5 or 48%) higher. Of eight with a partial or stray path, it lowered one by 1.05 eV (75% of those barriers' mean). Of 11 with no barrier, it gave a saddle in one. ", "Energies are electronic ones, extrapolated to no smearing, with no zero-point, thermal or entropy terms and no spin–orbit coupling. They hold for this slab and coverage, and the slab's size wasn't varied for this case."], "reacting_bonds": {"mechanism_searched": "One F–F bond parts. The halves were drawn towards open atoms of the surface, but are free to end anywhere, or to part further.", "site_and_mechanism": "with F drawn to Al and F to O", "bonds_to_break": ["F141–F142"], "pairs_that_the_search_drew_together": ["Al134–F141", "O113–F142"]}, "outcome": "No barrier was found along this path. DFT followed it downhill to the reacted state. It starts 0.11 eV below the reactants apart, with the gas's nearest atom 3.2 Å from one of the surface's. The lowest product found is 2 F (each on 1 Al). The product's fragments have taken electrons from the slab's valence band, which all but closes its gap. Semilocal DFT tends to spread such holes out, and so probably puts this product too low.", "values": [{"quantity": "barrier from the path's start to its end", "definition": "No saddle was found, in r²SCAN+rVV10. The other methods didn't test that.", "eV": {"r²SCAN+rVV10": 0.0}}, {"quantity": "reaction energy", "definition": "The energy of the path's end less that of the reactants apart. It's negative where the step releases energy. The product is the minimum in which this path ends, and may not be the lowest.", "eV": {"r²SCAN+rVV10": -3.24, "HSE06-D3(BJ)": -2.96, "rev-vdW-DF2": -3.08, "RPBE": -2.69}, "agreement": "The slab's 3 methods with dispersion agree on the sign, and span 0.28 eV, or 9% of r²SCAN+rVV10's value. RPBE, without dispersion, has the same sign as r²SCAN+rVV10.", "zero_point_term_to_add_eV": {"r²SCAN+rVV10": 0.03}}, {"quantity": "reaction energy to the lowest product found", "definition": "The energy of the same bond's splitting, to the lowest product of a separate search over sites and conformers, which a learned potential proposed and DFT relaxed. No path to that product was calculated. This case's series take this value. Its route or site: with F drawn to Al and F to O. In it O118 is bonded to Al139, Al107 and Al104; Al134 is bonded to F141, O113, O121 and O132; F141 is bonded to Al134; F142 is bonded to Al139.", "eV": {"r²SCAN+rVV10": -5.17, "HSE06-D3(BJ)": -3.67, "rev-vdW-DF2": -5.32, "RPBE": -5.12}, "agreement": "The slab's 3 methods with dispersion agree on the sign, and span 1.65 eV, or 32% of r²SCAN+rVV10's value. RPBE, without dispersion, has the same sign as r²SCAN+rVV10."}], "states": {"about": "All of these are r²SCAN+rVV10's, unless a key names another method. An atom's number is its place in the cell, and a bonded neighbour is any atom within about 1.3 times the sum of the covalent radii, which at a saddle can be a mere contact. Energies count from the surface before the step, with any arriving gas far away. A slab's gap and edges are those of the whole thin slab at its k-points, surface states and underside included, so they aren't the material's own. Where a molecule has no bound empty level, its LUMO is a state of its box. The dipole is the whole cell's, and is positive where its positive end is on top. Bader's charges are from VASP's smooth valence density, in basins that critic2 found, and in tests lay up to 0.23 e from those of our DFT code (about 6% of Si's, and 10% of H's). ", "in_order": [{"state": "the surface before the step", "is": "a minimum", "bonded_neighbours_Å": {"O113": "Al134 1.69, Al109 1.80, Al99 1.89", "Al134": "O121 1.69, O132 1.69, O113 1.69, Al71 3.17"}, "bader_charges_e": {"O113": -1.65, "Al134": 2.45}, "gap_eV": {"r²SCAN+rVV10": 5.36, "HSE06-D3(BJ)": 6.16}, "band_edges_from_the_vacuum_eV": {"r²SCAN+rVV10": {"highest_filled": -6.7, "lowest_empty": -1.34}, "HSE06-D3(BJ)": {"highest_filled": -7.43, "lowest_empty": -1.28}}, "dipole_e_Å": -0.02}, {"state": "the arriving gas", "is": "a molecule of F₂", "lengths_Å": {"F141–F142": 1.4}, "bonded_neighbours_Å": {"F141": "F142 1.40", "F142": "F141 1.40"}, "bader_charges_e": {"F141": 0.0, "F142": 0.0}, "homo_lumo_gap_eV": {"r²SCAN+rVV10": 4.66, "HSE06-D3(BJ)": 7.13}}, {"state": "the path's start", "is": "no minimum, but the point from which DFT's free relaxation began, as the potential's search placed it", "energy_eV": -0.11, "lengths_Å": {"F141–F142": 1.4, "Al134–F141": 3.23, "O113–F142": 3.45}}, {"state": "the path's end", "is": "a minimum", "energy_eV": -3.24, "lengths_Å": {"F141–F142": 2.69, "Al134–F141": 2.6, "O113–F142": 2.89}, "bonded_neighbours_Å": {"O113": "Al134 1.72, Al109 1.78, Al99 1.84", "Al134": "F142 1.65, O113 1.72, O121 1.72, O132 1.94", "F141": "O132 1.45", "F142": "Al134 1.65"}, "bader_charges_e": {"O113": -1.64, "Al134": 2.5, "F141": -0.19, "F142": -0.85, "sum over the atoms from the gas": -1.04}, "gap_eV": {"r²SCAN+rVV10": 2.98, "HSE06-D3(BJ)": 4.72}, "dipole_e_Å": -0.44, "other_bonds_since_the_reactants": "O132–F141 and Al134–F142 formed"}]}, "structures": {"about": "Positions in Å of the reacting groups and the atoms that hold them, with the vacuum along +z. The minima and saddles are r²SCAN+rVV10's. The slab is periodic in its plane, so two bonded atoms may be printed a cell apart.", "the path's start": "Al99 2.70 0.52 11.47; Al109 3.59 3.11 11.75; O113 2.48 2.00 12.62; O121 0.62 4.25 12.62; O132 -0.40 1.52 12.62; Al134 0.90 2.59 12.78; F141 1.52 1.52 15.77; F142 2.89 1.67 16.03", "the path's end": "Al99 2.70 0.54 11.51; Al109 3.59 3.10 11.74; O113 2.47 2.01 12.59; O121 0.65 4.20 12.57; O132 -0.25 1.57 12.75; Al134 1.15 2.77 13.38; F141 -0.81 1.20 14.04; F142 1.13 2.78 15.03"}, "run_times": ["search for the step's paths with the learned potential PET-MAD and D3(BJ) (142 atoms): 764 s on 16 vCPUs (AMD EPYC).", "starts for a second search with the learned potential PET-MAD and D3(BJ) (142 atoms): 449 s on 8 vCPUs (AMD EPYC).", "searches for saddles and their ends with a learned potential, and not DFT (142 atoms): 53 s on one shared H100.", "r²SCAN+rVV10 relaxation in VASP, with the learned potential PET-MAD choosing the steps (140 atoms): 539 s on 16 vCPUs (AMD EPYC).", "r²SCAN+rVV10 single point in VASP, after a rough start in RPBE, 7 runs (140 to 142 atoms): 295 to 11,622 s each on 32 vCPUs (AMD EPYC, Intel Xeon).", "r²SCAN+rVV10 relaxation of a molecule in VASP, with the learned potential PET-MAD choosing the steps (2 atoms): 123 s on 8 vCPUs (AMD EPYC).", "r²SCAN+rVV10 single point of a molecule in VASP, after a rough start in RPBE (2 atoms): 95 s on 8 vCPUs (AMD EPYC).", "r²SCAN+rVV10 search for saddles and their ends in VASP, with the learned potential PET-MAD choosing the steps (142 atoms): 12,929 s on 32 vCPUs (AMD EPYC).", "search for the lowest product with the learned potential PET-MAD and D3(BJ) (142 atoms): 366 s on 16 vCPUs (AMD EPYC).", "first guesses at the step's saddles with the learned potential PET-MAD and D3(BJ) (142 atoms): 306 s on 16 vCPUs (AMD EPYC).", "relaxations with a learned potential, and not DFT (142 atoms): 40 s on one shared H100.", "checks of the proposed structures with the learned potential PET-MAD and D3(BJ) (142 atoms): 21 s on 8 vCPUs (Intel Xeon).", "r²SCAN+rVV10 relaxation in VASP, with the learned potential PET-MAD choosing the steps, 4 runs (142 atoms): 3,352 to 5,767 s each on 32 vCPUs (AMD EPYC, Intel Xeon).", "rev-vdW-DF2 single point in VASP, after a rough start in RPBE, 3 runs (140 to 142 atoms): 247 to 1,864 s each on 16 vCPUs (AMD EPYC).", "RPBE single point in VASP, after a rough start in RPBE, 3 runs (140 to 142 atoms): 193 to 953 s each on 16 vCPUs (AMD EPYC, Intel Xeon).", "HSE06-D3(BJ) single point in VASP, after a rough start in RPBE, 3 runs (140 to 142 atoms): 615 to 6,106 s each on 32 vCPUs (AMD EPYC, Intel Xeon).", "rev-vdW-DF2 single point of a molecule in VASP, after a rough start in RPBE (2 atoms): 82 s on 8 vCPUs (AMD EPYC).", "RPBE single point of a molecule in VASP, after a rough start in RPBE (2 atoms): 48 s on 8 vCPUs (AMD EPYC).", "HSE06-D3(BJ) single point of a molecule in VASP, after a rough start in RPBE (2 atoms): 30 s on 8 vCPUs (AMD EPYC).", "r²SCAN+rVV10 force constants by finite differences in VASP, 2 runs (140 to 142 atoms): 2,933 to 4,786 s each on 32 vCPUs (AMD EPYC, Intel Xeon).", "r²SCAN+rVV10 force constants by finite differences in VASP (2 atoms): 323 s on 8 vCPUs (AMD EPYC)."]}